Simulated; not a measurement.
{"formula": "CaN2I2", "space_group": "C2/m", "property": "effective masses", "method": {"name": "r²SCAN+rVV10 without spin–orbit coupling or phonons, as the bare bands' conductivity masses, averaged over each edge's carriers at 300 K", "program": "The DFT code and BoltzTraP2 26.3.1", "known_error": "In our tests against HSE06 with spin–orbit coupling, r²SCAN's mean masses were 8% off for the electrons of 12 semiconductors and 13% off for the holes of nine, which were mostly too light."}, "notes": ["The layers lie in the ab plane.", "A carrier's mass is the harmonic mean over directions.", "The distance to the next band is the least at one k-point, among the states within 0.1 eV of the edge.", "Spin–orbit coupling on its heavy atoms can change the masses markedly.", "Values are capped at 50 mₑ. A heavier mass is only rough, and the interpolation's noise can make it far too light.", "Coordinates of k are in the reciprocal axes of the conventional cell.", "The remaining notes are on the crystal's structure and ground state.", "The gap in r²SCAN+rVV10 is typically 20 to 30% too narrow, by our tests.", "With spin–orbit coupling a gap in r²SCAN+rVV10 is usually too narrow, so it needn't be nearer the real one than the gap without."], "caution": "The crystal's structure or ground state is in some doubt; see the notes after the results.", "values": {"electron_mass_mₑ": 0.9, "electron_masses_by_direction_mₑ": {"normal to the bc plane": 0.54, "along b": 0.77, "along c": 5.1}, "electron_mass_within_layers_mₑ": 0.64, "electron_density_of_states_mass_mₑ": 2.2, "effective_density_of_conduction_states_at_300_K_per_cm3": 8e+19, "conduction_bottom_at": "zone-boundary point k = (0.5, 0.5, 0)", "distance_to_the_next_conduction_band_eV": 0.76, "hole_mass_mₑ": 1.3, "hole_masses_by_direction_mₑ": {"along a": 0.85, "along b": 0.94, "along c": "over 50"}, "hole_mass_within_layers_mₑ": 0.89, "hole_density_of_states_mass_mₑ": 3.2, "effective_density_of_valence_states_at_300_K_per_cm3": 1.4e+20, "valence_top_at": "Γ", "distance_to_the_next_valence_band_eV": 0.0}, "structure": {"cell": {"a": 7.692, "b": 4.463, "c": 9.854, "beta": 91.09}, "sites": [["Ca", "2a", 0, 0, 0], ["N", "4i", 0.0701, 0, 0.5107], ["I", "4i", 0.3383, 0, 0.1808]], "relaxed_in": "r²SCAN+rVV10", "starting_structure": "a calculated one from the Alexandria database"}, "ground_state": {"method": "r²SCAN+rVV10", "program": "dft", "energy_above_hull_meV_per_atom": 13, "magnetic_order": "none"}, "notes_on_the_results": {"notes": ["Holes, whose edge lies at Γ: 0.85 mₑ along a, 0.94 along b and 510 along c, with a harmonic mean of 1.34. Within the layers the mass runs from 0.85 mₑ along a to 0.94 along b, with a harmonic mean of 0.89. Their density-of-states mass, with all bands and valleys, is 3.16 mₑ. At the edge's own wavevector, the next band lies 0.01 eV lower. Among the states within 0.1 eV of the edge, that vertical distance falls to zero.", "The remaining notes are on the crystal's structure and ground state.", "The crystal's relaxation moved far from the starting structure."]}, "run_times": {"this_property": ["r²SCAN+rVV10 single point with band energies (5 atoms, 50 k-points, bands at 95 k-points): 10 s on 4 vCPUs (Intel Xeon).", "r²SCAN+rVV10 single point with band energies, 4 runs (5 atoms, 50 k-points): from 5 s (bands at 259 k-points) to 10 s (bands at 320 k-points) on 16 vCPUs, summing to 32 s.", "BoltzTraP2, band interpolation and Boltzmann transport (5 atoms, 4 bands, 608 irreducible k-points): 7 s on 4 vCPUs (AMD EPYC).", "Together these used 9.7 vCPU-minutes."]}}